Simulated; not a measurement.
{"formula": "Pd8TeSe2", "space_group": "C2/m", "property": "optical response and colour of a metal", "method": {"name": "r²SCAN", "program": "dft", "known_error": "In our tests on 21 metals, its reflectance near 633 nm missed the measured one by 4 percentage points in the median, but by 19 to 28 in copper, TiN and AuAl₂, and in an earlier test by 38 in VN."}, "notes": ["The spectrum is that of independent particles, without local fields or spin–orbit coupling. The free electrons' damping isn't calculated, but taken as 0.1 eV. The transitions between bands are smeared by 0.1 eV, and their lifetimes, which would smooth peaks and dips, are left out.", "A reflectance is a flat surface's at normal incidence, and the colour is that of its mirror reflection in daylight. They and ε are means over polarisations. The film is free-standing and has that mean ε, and the sunlight is AM1.5G. The sphere is far smaller than the wavelength, and a value for a range is a mean over photon energy.", "The lowest plasmon is taken as the first energy at which ε₁ rises through zero with an ε₂ under 2, or under 5 if that zero is sharp. The strongest peak of energy loss can lie far higher. Over 8 eV ε₁ often grazes zero, so the plasmon can be many eV wide, and another zero could have counted. Its energy hasn't been tested against measurement."], "values": {"unscreened_plasma_energy_of_free_electrons_eV": 3.37, "least_unscreened_plasma_energy_over_polarisations_eV": 3.06, "polarisation_of_plasmon_and_onset": "in the direction in which the crystal conducts best", "lowest_plasmon_eV": 14.16, "interband_onset_eV": null, "reflectance_percent": {"450 nm": 46, "550 nm": 52, "633 nm": 55, "650 nm": 56}, "permittivity_at_633_nm": {"ε1": -3.2, "ε2": 17}, "interband_ε2": {"0.5 eV": 75, "0.75 eV": 53, "1 eV": 36, "1.25 eV": 28, "1.5 eV": 20, "2 eV": 16, "3 eV": 11, "5 eV": 6.0}, "plasmonic_quality_−ε1/ε2_at_633_nm": 0.19, "colour_CIELAB": {"L*": 77, "a*": 0, "b*": 5, "C*": 5}, "sunlight_absorbed_by_an_opaque_piece_percent": 41, "daylight_through_a_10_nm_film_percent": 29, "width_of_hyperbolic_range_eV": 0.0, "absorption_of_a_small_sphere_in_water_um2_per_um3": {"400 to 700 nm": 19, "700 to 1350 nm": 5.8}, "mean_interband_ε2_from_800_to_2500_nm": 40}, "structure": {"cell": {"a": 7.756, "b": 10.897, "c": 4.488, "beta": 103.21}, "sites": [["Pd", "4g", 0, 0.2482, 0], ["Pd", "4i", 0.3479, 0, 0.1017], ["Pd", "8j", 0.1863, 0.1312, 0.573], ["Te", "2a", 0, 0, 0], ["Se", "4h", 0, 0.3412, 0.5]], "relaxed_in": "r²SCAN", "starting_structure": "a calculated one from the Alexandria database"}, "ground_state": {"method": "r²SCAN", "program": "dft", "energy_above_hull_meV_per_atom": 81, "magnetic_order": "none"}, "notes_on_the_results": {"notes": ["The free electrons' plasma energy is 3.37 eV (3.8 at 13° from a, 3.2 along b and 3.1 at 27° from c). The plasmon is given for light polarised in the direction in which the crystal conducts best. That polarisation's ε₁ first rises through zero at 3.62 eV, but with an ε₂ of 8.8 that is too damped to count as a plasmon. The lowest zero that is sharp, or has little loss, is the plasmon at 14.16 eV.", "For light polarised in the direction in which the crystal conducts best, the ε₂ of the transitions between bands is already over 1 at 0.3 eV, the lowest energy that is looked at, so no onset is given. A clear window, in which it stays under 1 just above the plasmon, is looked for only where the plasmon lies under 5 eV.", "At 633 nm, depending on the polarisation, the reflectance runs from 53 to 56%, a contrast of 3 points.", "The absorption of a small sphere of it in water has no strong, clear peak between 0.5 and 5 eV, but rises to 69 μm² per μm³ by 5 eV. The sphere's plasmon needs ε₁ near −3.5 and a small ε₂.", "From 5.01 eV to 6.14 eV, ε₁ is negative for one polarisation and positive for another, and that is the widest of several such stretches. But to count as hyperbolic it has to be larger in size than ε₂ in both, and no such range is 0.05 eV wide. Within that stretch it comes nearest at 5.28 eV, where ε is −0.77 + 6.0i at 23° from a and 0.91 + 5.4i at 36° from c."]}, "run_times": {"this_property": ["r²SCAN single point with independent-particle optics (11 atoms, 360 k-points, 180-point k-mesh for the optics, 193 bands, k·p interpolation between the k-points): 2.2 min on 16 vCPUs (Intel Xeon)."]}}